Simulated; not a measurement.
{"material": "amorphous Si₉₃O₇ at 2.329 g/cm³", "family": "covalent amorphous films", "design": {"base": "Si", "second": "O", "second_percent": 7, "third": null, "third_percent": 0, "fourth": null, "fourth_percent": 0, "packing": 99}, "nominal_atomic_percent": {"O": 7.0, "Si": 93.0}, "method": "One cell of this glass, which learned potentials quenched from the melt and DFT then relaxed. One cell's values scatter about the glass's. Springs hindered gas molecules from forming while it was hot, and where there is Si they also hinder any O from bonding to C or H. The density is an input. So fast a quench leaves far more dangling bonds than a real film has, and the composition may really crystallise or unmix. VASP then calculated the cells in r²SCAN+rVV10 at one k-point, without spin. A cell counts as relaxed if no force is over 0.15 eV/Å. A learned potential proposes how the ions follow a strain or a field, and directions in which it slides are pinned. That can leave one cell's modulus a fifth too high. The moduli are Voigt's averages, an upper bound. Neighbours are counted within 0.4 Å of the sum of their covalent radii but not across four-membered rings, and their means are over the atoms other than hydrogen. The mean bond length averages each kind of bond's median, and leaves out bonds to hydrogen. The formation energy is from the elements' crystals and molecules, whose runs had their own cutoff and k-meshes, with no correction. The electrons' responses are plain r²SCAN's. The spectrum is of independent electrons on a finer mesh, with the empty bands raised by HSE06's shift. The index is at 633 nm, from ε∞ in a finite field, with that spectrum's dispersion. A defect's absorption can pull a cell's index below √ε∞.", "check_against_measurements": {"summary": "Against measurements on deposited films, at their measured densities, this method's mean error, and its root-mean-square error in a change, were: Young's modulus 15% high and 31% (9 cases, and 4 with no value); index 31% high and 76% (10 cases, and 7 with no value); dielectric constant κ 4% low and 23% (13 cases, and 1 with no value). Over amorphous materials of all sorts, they were 1% high and 2% for 50 bond lengths, and 1% high and 13% for 53 coordination numbers. The index did no better than predicting no change. No formation energy or thermal conductivity was compared.", "properties": {"Young's modulus": {"bar": "missed, with an error in a change of 31%, against a bar of 22% and 143% for predicting no change", "least_change_taken_as_resolved": "37%"}, "dielectric constant κ": {"bar": "missed, with an error in a change of 23%, against a bar of 15% and 40% for predicting no change", "least_change_taken_as_resolved": "27%"}, "mean bond length": {"bar": "missed, with an error in a change of 2.7% among films, against a bar of 2% and 22% for predicting no change", "least_change_taken_as_resolved": "4%"}, "mean coordination number": {"bar": "missed, with an error in a change of 13% (15% among films), against a bar of 10% and 69% for predicting no change", "least_change_taken_as_resolved": "17%"}}, "failed": {"refractive index": "an error in a change of 76%, against a bar of 3.5% and 18% for predicting no change"}}, "atoms_in_the_cell": {"O": 7, "Si": 93}, "density_g_per_cm3": 2.329, "youngs_modulus_gpa": 116.056, "mean_coordination": 3.88, "mean_bond_length_angstrom": 2.297, "formation_energy_ev_per_atom": -0.036, "pressure_gpa": 1.543, "static_dielectric_constant": 15.429, "refractive_index": 4.194, "bulk_modulus_gpa": 76.689, "shear_modulus_gpa": 46.505, "electronic_dielectric_constant": 14.337, "hse06_gap_between_levels_at_gamma_ev": 0.797, "failures": [], "structure_from_the_learned_potential": {"cubic_cell_side_angstrom": 12.476, "positions_angstrom": {"O": [[11.447, 0.324, 9.853], [8.061, 10.431, 11.868], [10.759, 0.877, 7.443], [9.983, 10.037, 1.116], [9.146, 11.511, 9.675], [8.211, 11.879, 1.573], [10.023, 12.162, 12.035]], "Si": [[11.247, 3.106, 2.959], [3.383, 3.506, 7.362], [0.649, 3.797, 1.868], [6.195, 9.602, 5.356], [12.38, 6.777, 10.503], [9.166, 2.452, 10.677], [4.319, 8.687, 0.492], [0.449, 6.13, 1.858], [7.617, 7.952, 2.522], [5.182, 4.832, 6.652], [7.365, 4.276, 3.273], [5.771, 9.302, 3.105], [1.924, 9.977, 2.955], [0.865, 6.534, 4.16], [0.656, 4.43, 5.229], [7.65, 7.352, 8.228], [11.163, 9.087, 0.435], [1.413, 6.891, 12.341], [9.543, 5.641, 0.025], [4.439, 6.121, 10.394], [4.328, 10.335, 6.585], [4.527, 6.96, 6.221], [10.193, 3.846, 9.151], [7.413, 6.633, 0.558], [8.451, 0.919, 5.117], [4.168, 4.151, 1.093], [7.777, 10.815, 10.292], [2.885, 0.15, 1.13], [11.689, 0.737, 2.532], [3.007, 1.355, 6.454], [7.258, 2.349, 6.494], [1.892, 3.174, 3.721], [3.891, 4.286, 3.474], [1.951, 10.249, 6.637], [6.119, 1.247, 12.191], [3.781, 7.467, 8.462], [8.014, 2.039, 3.118], [9.88, 7.724, 8.88], [9.948, 0.22, 10.482], [4.419, 2.608, 9.182], [7.15, 3.245, 11.682], [12.262, 12.391, 4.597], [3.669, 8.334, 2.71], [9.735, 5.295, 5.905], [2.85, 1.748, 10.671], [9.807, 1.815, 1.758], [0.489, 10.105, 4.811], [6.699, 11.864, 5.164], [8.63, 3.997, 7.427], [4.966, 0.083, 6.582], [2.151, 12.072, 9.896], [11.667, 8.124, 4.934], [3.215, 11.932, 3.264], [6.913, 0.436, 1.753], [3.986, 1.94, 0.241], [6.879, 7.526, 6.02], [6.503, 4.571, 1.089], [1.925, 0.986, 4.452], [6.867, 5.14, 8.3], [11.034, 3.475, 5.193], [0.116, 2.555, 12.455], [8.196, 6.264, 4.351], [6.05, 1.247, 8.239], [5.772, 4.245, 10.089], [12.072, 0.932, 8.442], [10.245, 5.881, 10.292], [4.762, 9.519, 8.715], [5.793, 3.593, 4.828], [10.322, 3.247, 0.034], [12.469, 3.238, 8.842], [10.686, 1.178, 5.822], [3.891, 10.839, 12.429], [2.066, 9.143, 11.993], [6.193, 0.007, 10.212], [9.069, 11.156, 0.427], [1.357, 3.499, 10.773], [0.522, 6.616, 8.203], [5.548, 11.644, 3.14], [1.733, 8.571, 8.246], [10.826, 6.982, 1.437], [11.365, 8.929, 10.489], [0.649, 10.299, 0.949], [1.318, 4.556, 7.444], [1.039, 9.903, 10.058], [6.72, 8.869, 9.653], [1.599, 12.381, 7.683], [11.048, 7.008, 6.961], [0.584, 0.264, 0.724], [5.87, 7.642, 11.521], [4.252, 11.205, 10.182], [9.805, 7.744, 3.385], [2.842, 5.181, 11.807], [3.279, 6.551, 4.19]]}}, "structure_relaxed_by_dft": {"cubic_cell_side_angstrom": 12.476, "positions_angstrom": {"O": [[11.464, 0.342, 9.885], [7.974, 10.495, 11.888], [10.76, 0.872, 7.469], [9.866, 9.967, 1.111], [9.167, 11.502, 9.695], [8.188, 11.878, 1.634], [10.001, 12.138, 12.068]], "Si": [[11.208, 3.132, 2.987], [3.376, 3.509, 7.348], [0.611, 3.824, 1.882], [6.182, 9.609, 5.34], [12.409, 6.812, 10.517], [9.151, 2.436, 10.662], [4.937, 8.829, 0.793], [0.512, 6.164, 1.851], [7.586, 7.866, 2.555], [5.17, 4.858, 6.674], [7.365, 4.29, 3.266], [5.732, 9.319, 3.021], [1.863, 9.949, 2.931], [0.875, 6.514, 4.167], [0.668, 4.397, 5.215], [7.648, 7.347, 8.183], [11.088, 9.066, 0.441], [1.492, 6.967, 12.352], [9.607, 5.598, 0.028], [4.441, 6.169, 10.393], [4.317, 10.328, 6.576], [4.53, 6.992, 6.225], [10.202, 3.809, 9.138], [7.492, 6.614, 0.508], [8.453, 0.902, 5.088], [4.181, 4.14, 1.085], [7.773, 10.829, 10.288], [2.908, 0.078, 1.072], [11.712, 0.806, 2.57], [2.998, 1.367, 6.421], [7.276, 2.331, 6.489], [1.904, 3.157, 3.681], [3.909, 4.264, 3.485], [1.939, 10.26, 6.633], [6.135, 1.239, 12.178], [3.76, 7.496, 8.467], [8.006, 2.059, 3.107], [9.872, 7.681, 8.88], [9.957, 0.219, 10.517], [4.413, 2.617, 9.173], [7.146, 3.244, 11.672], [12.25, 12.392, 4.615], [3.576, 8.283, 2.637], [9.756, 5.272, 5.909], [2.857, 1.755, 10.671], [9.798, 1.807, 1.759], [0.465, 10.104, 4.814], [6.67, 11.881, 5.14], [8.633, 3.996, 7.421], [4.948, 0.08, 6.58], [2.158, 12.082, 9.884], [11.666, 8.11, 4.931], [3.17, 11.897, 3.233], [6.885, 0.449, 1.762], [3.995, 1.914, 0.242], [6.878, 7.531, 5.972], [6.525, 4.572, 1.07], [1.905, 0.969, 4.426], [6.878, 5.142, 8.302], [11.042, 3.455, 5.229], [0.113, 2.569, 12.464], [8.239, 6.224, 4.356], [6.038, 1.254, 8.229], [5.753, 4.267, 10.085], [12.079, 0.948, 8.46], [10.305, 5.844, 10.288], [4.782, 9.528, 8.713], [5.807, 3.634, 4.856], [10.296, 3.215, 0.031], [0.023, 3.25, 8.853], [10.673, 1.176, 5.846], [3.799, 10.646, 12.382], [1.962, 9.241, 11.976], [6.174, 0.009, 10.184], [9.013, 11.154, 0.459], [1.378, 3.515, 10.794], [0.53, 6.639, 8.197], [5.491, 11.656, 3.116], [1.698, 8.617, 8.263], [10.866, 6.942, 1.447], [11.291, 8.927, 10.485], [0.523, 10.315, 0.954], [1.323, 4.576, 7.432], [0.927, 9.957, 10.052], [6.757, 8.876, 9.612], [1.607, 12.413, 7.674], [11.056, 6.988, 6.954], [0.587, 0.275, 0.753], [5.956, 7.631, 11.491], [4.247, 11.187, 10.191], [9.824, 7.712, 3.376], [2.862, 5.207, 11.803], [3.299, 6.551, 4.198]]}}, "run_times": ["melt and quenches on learned NEPs in LAMMPS, and an anneal on PET-MAD-S 1.6, 6 runs (100 atoms): 3,128 to 3,494 s each on 4 vCPUs (AMD EPYC).", "r²SCAN+rVV10 relaxation in VASP, 6 runs (100 atoms): 666 to 2,629 s each on 16 vCPUs (AMD EPYC, Intel Xeon).", "r²SCAN response to a field in VASP, with no result: 218 s on 16 vCPUs (AMD EPYC).", "r²SCAN+rVV10 elastic constants in VASP, 6 runs (100 atoms): 1,421 to 2,400 s each on 16 vCPUs (AMD EPYC).", "HSE06 levels in VASP, 4 runs (100 atoms): 169 to 378 s each on 16 vCPUs (AMD EPYC, Intel Xeon).", "r²SCAN optical spectrum in VASP, 4 runs (100 atoms): 782 to 1,164 s each on 16 vCPUs (AMD EPYC, Intel Xeon).", "r²SCAN response to a field in VASP, 3 runs (100 atoms): 2,292 to 3,058 s each on 16 vCPUs (AMD EPYC).", "r²SCAN+rVV10 force constants in VASP, 3 runs (100 atoms): 1,026 to 1,409 s each on 16 vCPUs (AMD EPYC)."]}